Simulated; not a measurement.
{"formula": "MoP3O9", "space_group": "Cc", "property": "relaxed structure and formation energy", "method": {"name": "r²SCAN+U (U = 2.7 eV on Mo)", "program": "dft", "known_error": "On oxides and halides with a U in our tests, it missed measured formation enthalpies by 0.03 eV per atom and volumes by 1% on average. Its competing phases and elements may have used any of our builds. Put on one zero, their energies agreed within 0.13 meV per atom in nine of ten, but about one magnetic run in fifty ended in another state."}, "notes": ["A learned potential took the relaxation's first steps, and DFT finished it. No distortion of lower symmetry was looked for, except any that an order of spins or orbitals brings, so the crystal may be unstable against one.", "The hull is built from a list of measured and predicted phases of these elements, in the same method. Most of those were relaxed by a learned potential and then loosely by DFT, which in a few left the potential's cell as it was.", "The energies of the metals with a U, and of O₂, F₂ and Cl₂, each have a shift that is fitted to measured formation enthalpies.", "A label such as P1 counts that element's sites, in the structure's order.", "A crystal with this formula and space group has been made, but this one began from another, predicted structure, and needn't have the same arrangement of atoms.", "The formation energy is relative to Mo's fitted energy, black P (measured enthalpies usually start from red P or else from white P, which lies higher) and O₂'s fitted energy.", "The gap in r²SCAN+U may be too narrow, but a U on Mo or W can also open a gap in a crystal that is really a metal.", "r²SCAN+U can choose the wrong magnetic order, or give one to a crystal that really has none."], "caution": "Some of these results are doubtful; see the notes after them.", "values": {"formation_energy_eV_per_atom": -2.36, "energy_above_hull_meV_per_atom": 7, "band_gap_eV": 4.51, "gap_is_direct": false, "least_direct_gap_eV": 4.57, "density_g_per_cm3": 3.19, "volume_Å3_per_atom": 13.32, "magnetic_order": "ferromagnetic", "kind_of_order_is_decided_in_this_method": false, "net_moment_μB_per_formula_unit": 3.0, "dimensions_of_bonding": 3, "is_polar": true, "nearest_neighbours_Å": {"P–O": 1.48, "Mo–O": 2.1}, "neighbours": {"Mo": "6 O (3 at 2.10, 1 at 2.12 and 2 at 2.13 Å) [MoO₆ octahedron, angles 84 to 99°]", "P1, P2 and P3": "4 O at 1.48 to 1.60 Å", "O1, O2, O3, O7, O8 and O9": "1 P at 1.48 to 1.49 Å and 1 Mo at 2.10 to 2.13 Å (P–O–Mo 138 to 146°)", "O4, O5 and O6": "2 P at 1.58 to 1.60 Å (141 to 152° apart)"}, "lowest_mixture_of_other_formulas": [{"formula": "Mo4(P4O13)(PO4)(P2O7)", "space_group": "P-1", "share_of_atoms": 0.673, "formation_energy_eV_per_atom": -2.33, "structure_is_from": "the Materials Project"}, {"formula": "P2O5", "space_group": "Pnma", "share_of_atoms": 0.323, "formation_energy_eV_per_atom": -2.224, "structure_is_from": "the Materials Project"}, {"formula": "P", "share_of_atoms": 0.004}], "energy_above_that_mixture_meV_per_atom": -73}, "structure": {"cell": {"a": 13.559, "b": 6.617, "c": 9.655, "beta": 126.93}, "sites": [["Mo", "4a", 0, 0.2376, 0], ["P", "4a", 0.1431, 0.1031, 0.8269], ["P", "4a", 0.2429, 0.4339, 0.7327], ["P", "4a", 0.3554, 0.0854, 0.6717], ["O", "4a", 0.0369, 0.1184, 0.8343], ["O", "4a", 0.1284, 0.0379, 0.1958], ["O", "4a", 0.1551, 0.4207, 0.0955], ["O", "4a", 0.171, 0.3218, 0.7926], ["O", "4a", 0.2677, 0.0587, 0.0115], ["O", "4a", 0.2657, 0.2678, 0.6349], ["O", "4a", 0.3605, 0.4892, 0.3913], ["O", "4a", 0.3911, 0.0218, 0.3312], ["O", "4a", 0.4566, 0.158, 0.6659]], "relaxed_in": "r²SCAN+U (U = 2.7 eV on Mo)", "before_relaxation": {"source": "a calculated one from the Alexandria database", "space_group": "Cc", "cell": {"a": 13.831, "b": 6.708, "c": 9.852, "beta": 126.89}, "sites": [["Mo", "4a", 0, 0.2392, 0], ["P", "4a", 0.1442, 0.1018, 0.8287], ["P", "4a", 0.244, 0.4325, 0.7357], ["P", "4a", 0.3548, 0.088, 0.6705], ["O", "4a", 0.0406, 0.1239, 0.8381], ["O", "4a", 0.1255, 0.0359, 0.1952], ["O", "4a", 0.1531, 0.4277, 0.0997], ["O", "4a", 0.1787, 0.3178, 0.8025], ["O", "4a", 0.2663, 0.0493, 0.0094], ["O", "4a", 0.2672, 0.2689, 0.6389], ["O", "4a", 0.3601, 0.4849, 0.3879], ["O", "4a", 0.391, 0.0238, 0.3263], ["O", "4a", 0.4536, 0.1616, 0.6626]]}}, "notes_on_the_results": {"notes": ["Another state ties with parallel spins, which are shown by convention.", "The lowest orders that were compared lie within 1 meV per magnetic atom of each other, so in this method the crystal would order only below about 10 K, if at all, unless other pairs of spins couple more strongly.", "Through its 6 O, Mo shares corners with 6 P. Through its 4 O, each P shares corners with 2 Mo and 2 P (P–O–P 141 to 152°).", "The crystal lies 7 meV per atom above another structure of this formula, a measured one (COD 1001602) in space group Cc too but with its atoms arranged differently. That structure has a formation energy of −2.367 eV per atom and 13.1 Å³ per atom, and is listed with 78 atoms in its primitive cell. On its own mesh of k-points, that structure's gap is 4.6 eV in r²SCAN+U (a full calculation may find another magnetic order, and a gap that differs by about 1 eV).", "The magnetic order is undecided, since the lowest states are too close to rank with confidence.", "The gap depends on the order: in r²SCAN+U and on the same k-points, another state, with opposed spins and no net moment, has a gap that is 0.09 eV wider.", "Occupations of the d shells' natural orbitals, out of 1 for each spin, with U = 2.7 eV on Mo: Mo, majority 0.98 × 3, 0.25 × 2 and minority 0.22 × 2, 0.09, 0.08 × 2.", "The band gap is indirect, from the zone-boundary point k = (1, 0, 0) to the zone-boundary point k = (0.5, 0.5, −0.5). Both edges of the gap belong to the majority spin. The least direct gap within one spin lies at the zone-boundary point k = (0.5, 0.5, −0.5). Here k is in the reciprocal axes of the conventional cell."]}, "run_times": {"relaxation_and_ground_state": ["The learned potential PET-MAD, first guess at the structure, which DFT may not use (26 atoms): 21 s on 4 vCPUs (Intel Xeon).", "r²SCAN+U single point, 11 runs (spin-polarised): from 6 s (26 atoms, 18 k-points, light settings) to 38 s (52 atoms, 60 k-points) on 16 vCPUs, summing to 3.0 min.", "r²SCAN+U single point, 6 runs (26 atoms, light settings): from 16 s (18 k-points) to 42 s (24 k-points, spin-polarised) on 4 vCPUs (Intel Xeon), summing to 3.2 min.", "r²SCAN+U relaxation (26 atoms, 36 k-points, spin-polarised, 6 steps): 24 s on 16 vCPUs (AMD EPYC).", "r²SCAN+U single point with band energies, 2 runs (26 atoms, 120 k-points, spin-polarised): 47 s (bands at 85 k-points) and 51 s (bands at 47 k-points) on 16 vCPUs.", "Together these used 95 vCPU-minutes."]}}